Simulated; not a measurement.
{"what": "The passage of one H₂S molecule from the gas through monolayer h-BN with a 13-atom hole (the three rings about one B) whose 9 rim atoms each carry one H.", "series": ["Gases through monolayer h-BN with a 13-atom hole (the three rings about one B) whose 9 rim atoms each carry one H (the gas changes)", "H₂S through openings in monolayer h-BN (the opening changes)"], "method": "Plane-wave PAW DFT in VASP 6.6.1, with Gaussian smearing of 0.01 eV, and a correction of the energy for the cell's dipole. Structures, and every value that names no other method, are from r²SCAN+rVV10 on Γ alone, at its own lattice constant. Structures, paths and vibrations are on quicker settings (450 eV, coarser grids and softer datasets), and the values under energies are single points at 500 eV. At each minimum and top the next lower total moment was tried too. So was the next higher, if the free guest and the empty sheet have that much, if moments were opposed, or if the gap for turning a spin was under 1.2 eV. Where a low-lying state had two or more unpaired electrons on separate atoms, one start with those opposed was tried as well. The values of HSE06+D3(BJ), rev-vdW-DF2, RPBE+D3(0) are single points at those structures, from r²SCAN+rVV10's lowest spin state and any of another total within 0.4 eV, and not their own minima or saddles. D3 is added by the library dftd3, with no three-body term. The periodic cell is neutral, with one guest, and the sheet free-standing, with no substrate or field. Spin is collinear, with no spin–orbit coupling. Energies are static, with no zero-point or thermal terms, except where they say so.", "search": "The learned potential PET-MAD-S 1.6 proposed the structures. It relaxed the gas from 36 random places and turns within the sheet, each at a fixed height and within 4.0 Å of the defect's middle, and from ten above it. From 4 of the lowest of those in which the gas and the sheet stayed whole, it pulled the gas out to both sides, which gave 4 whole ways through. r²SCAN+rVV10 followed the lowest from end to end, by our own optimiser: each image was relaxed across the path, with a spring to its proposed place, and the saddles of any highest humps were then converged with no spring. A saddle's order was tested only in the gas's own vibrations. For its well, r²SCAN+rVV10 also relaxed the gas from just over that middle, in two turns. Minima were relaxed in r²SCAN+rVV10 with every atom free and the cell fixed. No way was tried on which the gas comes out in pieces or changes atoms with the sheet, and reactions weren't searched for, so a lower route or minimum may exist.", "lab_check": "This kind missed four of its five marks against measurements, in r²SCAN+rVV10, one of them only for want of two rates. The barriers out of bilayer silica's cage for Ar, Kr and Xe are 1% under, 11% over and 22% over those that we infer from release temperatures on Ru (Zhong et al., Adv. Funct. Mater. 29, 1806583), so their rise from Ar to Xe is 57% too steep. Ten wells on graphene are 19% deeper in all than values scaled from graphite's, and neon's twice as deep. Three wells' heights are within 4%. Of twelve measured limits on rates through perfect sheets, ten are met, and for two we have no rate. We found no measured barrier for a known vacancy, boundary or hole, so those are unchecked.", "known_errors": "The search can miss a lower path or minimum. Eight random cases were searched again, harder and from another seed: seven gave the same within 2 meV, and one a top 16% higher. In cells 1.8 times as large, three cases on graphene and h-BN had tops and wells within 7%. The other functionals are at the main one's lattice constant, so part of their spread is strain. In graphene and h-BN, RPBE gains about 0.8 eV for each Å by which the sheet's bonds lengthen in all, which can be most of a low barrier, and rev-vdW-DF2 a third of that. On the chalcogenides that turns the relaxations' noise into up to 0.01 eV, or all of helium's well. ", "definitions": "Energies count from the free, relaxed gas and the empty sheet, unless they say otherwise. The path runs from above the sheet to below it. A height is that of the gas's centre of mass over the sheet's middle plane, as that lies about the opening. A well is a minimum in which the gas is whole, and none of its atoms lies within 1.2 times their covalent radii's sum of one of the sheet's. A minimum that fails that test counts as bonded, but for a noble gas's. The energy that is simply called the well's is that of the lowest before the path's first hump, or where the faces are alike, of any deeper one after its last, whose mirror image would come first. One within the opening is any between the first and last humps, and can lie outside the sheet. The contacts are the shortest, and the tightest for the atoms' covalent radii, and needn't be whole shells. An element's widening is the mean move, away from the gas and within the sheet's plane, of its atom that is nearest to the gas and any up to 0.3 Å further. A tilt is the angle of the line from its S to the mean of its H from the upward normal.", "empty_sheet": {"cell": "B41N42H9", "lattice_constant_A": 2.498, "faces_are_alike": true, "widest_straight_channel_radius_to_the_nuclei_A": 2.93, "buckling_A": 0.76, "cell_moment_muB": 0, "gap_between_the_cells_levels_at_Γ_eV": {"r²SCAN+rVV10": 5.05, "HSE06+D3(BJ)": 5.57}, "about": "This is the lowest form that was found from starts near the plain cut. One whose atoms have hopped to other sites could be lower.", "largest_move_as_the_opening_relaxed_A": 0.74}, "free_gas": {"bonds_A": ["S–H 1.340", "S–H 1.340"], "moment_muB": 0}, "outcome": "There is no barrier to give, as no path gave a reliable top. On the quicker settings the roughly relaxed images of one rise to about -0.07 eV from the free gas, though they may have skipped a higher point, or lie over a lower way.", "energies": {"well_over_the_free_gas_eV": {"r²SCAN+rVV10": -0.32, "HSE06+D3(BJ)": -0.32, "rev-vdW-DF2": -0.3, "RPBE+D3(0)": -0.34}}, "agreement": {"well_over_the_free_gas": "The 4 functionals span 0.040 eV (13% of r²SCAN+rVV10's value), and agree on the sign."}, "well": {"height_A": 0.79, "from_the_axis_A": 0.04, "tilt_degrees": 28, "own_bonds_A": ["S–H 1.343", "S–H 1.343"], "closest_contacts_A": ["H to H 2.67", "H to H 2.72", "H to H 2.80", "H to H 2.88", "S to H 2.95", "S to H 2.96", "S to H 3.09", "S to H 3.11", "S to H 3.13", "S to H 3.14"], "bader_charge_e": 0.02, "largest_move_of_a_sheet_atom_A": 0.41, "cell_moment_muB": 0, "gap_between_the_cells_levels_at_Γ_eV": {"r²SCAN+rVV10": 4.7, "HSE06+D3(BJ)": 5.49}}, "structures": {"about": "Cartesian positions in Å, from r²SCAN+rVV10, of the guest and then of 30 of the sheet's atoms about its way.", "cell": [[14.99, 8.654, 0.0], [-14.99, 8.654, 0.0], [0.0, 0.0, 14.0]], "empty": ["B 3.76 -2.17 0.02", "N 3.79 -0.75 -0.03", "B 5.00 0.00 -0.08", "B -3.77 2.18 -0.01", "N -3.75 3.60 -0.10", "B -2.50 4.33 -0.18", "N -1.25 3.66 -0.31", "B 0.00 4.35 -0.30", "N 1.25 3.67 -0.37", "B 3.78 2.18 -0.23", "B 2.50 4.34 -0.27", "N 3.76 3.61 -0.23", "B -2.51 -4.33 0.29", "B 0.00 -4.37 0.26", "B 2.50 -4.33 0.11", "N 2.54 -2.91 0.09", "B -3.77 -2.17 0.31", "N -2.55 -2.91 0.39", "B -5.00 0.00 0.18", "N -3.80 -0.75 0.32", "N -4.99 1.45 0.08", "H -1.68 -2.41 0.45", "H -2.93 -0.25 0.37", "H -2.74 1.58 -0.01", "H -1.25 2.66 -0.36", "H 1.25 2.66 -0.43", "H 2.75 1.58 -0.31", "H 2.92 -0.24 -0.04", "H 1.67 -2.40 0.10", "H 0.00 -3.17 0.36"], "well": ["S 0.00 0.02 0.73", "H -0.11 1.04 1.59", "H 0.90 -0.61 1.50", "B 3.76 -2.17 -0.23", "N 3.79 -0.75 -0.32", "B 5.00 0.00 -0.26", "B -3.77 2.18 0.16", "N -3.75 3.60 0.04", "B -2.50 4.33 -0.06", "N -1.25 3.66 -0.20", "B 0.00 4.34 -0.22", "N 1.25 3.66 -0.30", "B 3.79 2.19 -0.36", "B 2.50 4.33 -0.25", "N 3.76 3.61 -0.27", "B -2.50 -4.33 0.30", "B 0.00 -4.36 0.14", "B 2.50 -4.32 -0.07", "N 2.54 -2.91 -0.22", "B -3.77 -2.18 0.41", "N -2.56 -2.92 0.46", "B -5.00 0.00 0.32", "N -3.80 -0.76 0.47", "N -5.00 1.45 0.23", "H -1.69 -2.40 0.54", "H -2.93 -0.26 0.55", "H -2.74 1.58 0.21", "H -1.25 2.65 -0.28", "H 1.25 2.65 -0.37", "H 2.76 1.59 -0.50", "H 2.92 -0.25 -0.40", "H 1.67 -2.42 -0.31", "H 0.00 -3.16 0.17"]}, "run_times": ["r²SCAN+rVV10 relaxations of the perfect sheet's unit in VASP, at eight lattice constants (2 atoms): 412 s on 8 vCPUs (AMD EPYC).", "starting structures, relaxed by the learned potential PET-MAD-S 1.6, 2 runs (92 atoms): 110 to 411 s each on 4 vCPUs (AMD EPYC).", "r²SCAN+rVV10 relaxation in VASP, with any trials of other spin states, 8 runs (92 to 95 atoms): 1,001 to 10,265 s each on 16 vCPUs (AMD EPYC, Intel Xeon).", "r²SCAN+rVV10 relaxation in VASP, with any trials of other spin states (3 atoms): 152 s on 8 vCPUs (AMD EPYC).", "a search for resting places and paths, by the learned potential PET-MAD-S 1.6 (95 atoms): 1,727 s on 8 vCPUs (AMD EPYC).", "r²SCAN+rVV10 relaxation of one image across its path, in VASP, 89 runs (95 atoms): 206 to 1,477 s each on 16 vCPUs (AMD EPYC, Intel Xeon).", "r²SCAN+rVV10 search for a saddle in VASP, which didn't settle, 3 runs (95 atoms): 5,726 to 6,855 s each on 16 vCPUs (AMD EPYC, Intel Xeon).", "single points in VASP, with any trials of other spin states, by r²SCAN+rVV10, rev-vdW-DF2, RPBE+D3(0), 2 runs (92 to 95 atoms): 786 to 1,201 s each on 16 vCPUs (AMD EPYC, Intel Xeon).", "single points in VASP, with any trials of other spin states, by r²SCAN+rVV10, HSE06+D3(BJ), 2 runs (92 to 95 atoms): 517 to 539 s each on 32 vCPUs (AMD EPYC).", "the guest's vibrations by finite differences, in r²SCAN+rVV10, in VASP (3 atoms): 660 s on 8 vCPUs (AMD EPYC).", "single points in VASP, with any trials of other spin states, by r²SCAN+rVV10, rev-vdW-DF2, RPBE+D3(0) (3 atoms): 217 s on 8 vCPUs (AMD EPYC).", "single points in VASP, with any trials of other spin states, by r²SCAN+rVV10, HSE06+D3(BJ) (3 atoms): 157 s on 8 vCPUs (AMD EPYC).", "single points in VASP, with any trials of other spin states, by r²SCAN+rVV10 (3 atoms): 59 s on 8 vCPUs (AMD EPYC)."]}